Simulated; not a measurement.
{"formula": "CaTe", "space_group": "Fm-3m", "property": "the gap and the moments in a hybrid functional", "method": {"name": "a hybrid functional, starting from the crystal as relaxed in r²SCAN+rVV10", "program": "dft", "settings": {"hybrid": "r2SCAN0"}, "run_in": "r²SCAN0", "as_run": ["The DFT code calculated the crystal as relaxed in r²SCAN+rVV10, with no atom moved, in r²SCAN0, which has 25% exact exchange at every range, with the rest of exchange and correlation from r²SCAN."], "in_general": "Bands and any moments are made self-consistent in the hybrid from the ground state's magnetic order, with atoms held and without spin–orbit coupling. The less a crystal screens, the more exact exchange it needs. In our tests against 125 nonmagnetic solids' measured gaps, HSE06 was mostly nearer where PBE0 gave under 5 eV, which averaged 0.5 too wide. PBE0 was nearer above. Beyond 6.5 eV both fell short. The DFT code gives the levels and the moments, and our own scripts find the band edges among them.", "caveats": ["Spin–orbit coupling, which is left out, may narrow this gap. In our tests on 257 tellurides, pooled over methods from PBE and r²SCAN to hybrids and G₀W₀, it took 0.2 eV off the gap in the median, and up to 0.6."]}, "notes": ["The DFT code calculated the crystal as relaxed in r²SCAN+rVV10, with no atom moved, in r²SCAN0, which has 25% exact exchange at every range, with the rest of exchange and correlation from r²SCAN."], "structure": {"cell": {"a": 6.348}, "sites": [["Ca", "4a", 0, 0, 0], ["Te", "4b", 0.5, 0.5, 0.5]], "relaxed_in": "r²SCAN+rVV10", "starting_structure": "a measured one from the Crystallography Open Database"}, "values": {"band_gap_by_r²SCAN0_in_eV": 3.21}, "notes_on_the_results": {"notes": ["Band gap (r²SCAN0): 3.21 eV, indirect, from Γ to X. The least direct gap is 4.47 eV, at X. Spin–orbit coupling, which is left out, may narrow this gap. In our tests on 257 tellurides, pooled over methods from PBE and r²SCAN to hybrids and G₀W₀, it took 0.2 eV off the gap in the median, and up to 0.6. r²SCAN+rVV10's own gap is 1.88 eV, and its least direct gap is 3.01 eV."]}, "run_times": {"this_calculation": ["r²SCAN0 single point with band energies (2 atoms, 5×5×5 k-mesh, bands at 1 k-point): 5 s on 16 vCPUs (Intel Xeon)."]}}